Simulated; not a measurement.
{"formula": "GeO2", "space_group": "P6_222", "property": "electric field gradients and quadrupole couplings", "method": {"name": "r²SCAN", "program": "dft", "known_error": "In our tests on 74 crystals, 83 quadrupole couplings of various elements lay typically 10% from the measured ones, and within 25% four times in five, though small ones can be far off."}, "notes": ["The gradients are for atoms at rest. Vzz is the tensor's principal value of largest size. A coupling is the size of eQVzz/h, for the isotope's tabulated quadrupole moment Q (Stone, IAEA, INDC(NDS)-0833, 2021).", "The remaining notes are on the crystal's structure and ground state.", "The gap in r²SCAN is typically 20 to 30% too narrow, by our tests."], "values": {"sites": {"Ge": {"Vzz_1e21_V_per_m2": 0.79, "asymmetry": 0.47, "isotope": "73Ge", "quadrupole_coupling_size_MHz": 3.73, "highest_NQR_line_MHz": 0.611}, "O": {"Vzz_1e21_V_per_m2": 14.1, "asymmetry": 0.21, "Vzz_axis": "at 16° to its shortest bond (to Ge)", "isotope": "17O", "quadrupole_coupling_size_MHz": 8.72, "highest_NQR_line_MHz": 2.59}}}, "structure": {"cell": {"a": 5.369, "c": 5.888}, "sites": [["Ge", "3c", 0.5, 0, 0], ["O", "6j", 0.1994, 0.3988, 0.5]], "relaxed_in": "r²SCAN", "starting_structure": "a calculated one from the Alexandria database"}, "ground_state": {"method": "r²SCAN", "program": "dft", "energy_above_hull_meV_per_atom": 134, "magnetic_order": "none"}, "notes_on_the_results": {"notes": ["By Löwdin's projections, O's p orbital along the axis of Vzz holds 1.48 electrons, and the two across it 1.82 each on average. These counts move charge from anions to cations, so they compare only between sites with like neighbours, and to about 0.03 electron. In our tests such counts followed large changes of a gradient, but not always those of about 10%.", "The remaining notes are on the crystal's structure and ground state.", "The crystal lies 134 meV per atom above another structure of this formula, one from the Materials Project in space group P4_2/mnm."]}, "run_times": {"this_property": ["r²SCAN single point with electric field gradients (9 atoms, 7×7×7 k-mesh): 13 s on 4 vCPUs (Intel Xeon).", "r²SCAN single point (9 atoms, 7×7×7 k-mesh): 13 s on 4 vCPUs (Intel Xeon).", "Together these used 1.7 vCPU-minutes."]}}